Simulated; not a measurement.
{"formula": "KPrSiSe4", "space_group": "P2_1", "property": "lattice thermal conductivity", "of": {"temperature_K": 300}, "method": {"name": "the phonons' Boltzmann equation with three-phonon, four-phonon and isotope scattering, and wave-like tunnelling between branches, on forces from r²SCAN+rVV10", "program": "Our DFT code, phono3py 4.13 and FourPhonon 1.3, with our own scripts for the force constants", "known_error": "In our test of r²SCAN near 300 K on 44 crystals that are bonded in three dimensions, it lay typically 13% above single crystals' measured values and 50% above polycrystals', and one in ten was off by a factor of 2."}, "notes": ["The crystal is taken as perfectly ordered, and any mixing of its elements on one kind of site, as in a solid solution, would usually lower the conductivity, and greatly if their masses differ widely.", "The conductivity is a mean over directions, for the perfect lattice as it is at 0 K, whether or not that survives to this temperature.", "The force constants were fitted to the forces in 142 randomly displaced supercells, with Born charges found by perturbation theory in our DFT code with r²SCAN.", "The strongest bonds set the cubic forces' share, which says little of a loosely held atom.", "The carriers' medians are weighted by the heat that each mode carries, and that of the free path needn't be the product of the other two. These medians follow whichever modes still carry the heat, so more scattering can raise them.", "Branches are counted from the lowest at each wavevector.", "The phonons' mesh has 567 wavevectors, and a listed mode's share of the heat is that of all its equivalent wavevectors together. The modes nearest Γ also stand for the longer waves that the mesh misses, so their shares, and those of the lowest frequencies, depend on the mesh.", "Tunnelling between branches is in the conductivity, and is left out of the shares of the heat and of the medians.", "The 4f levels of Pr, which scatter phonons and hold heat in a real crystal, are left out.", "An element's sites are numbered in the order in which the structure lists them.", "Wavevectors q are in the reciprocal axes of the conventional cell.", "Our tests of these vibrations against measurement had no crystal with a partly filled 4f shell in the core.", "The remaining notes are on the crystal's structure and ground state.", "Pr is calculated as trivalent, with its 4f electrons held in the core, so their moment and levels are left out. Its PAW file is pslibrary's, regenerated with an added f projector that was set by agreement with VASP.", "The gap in r²SCAN+rVV10 is usually too narrow, but the 4f levels that are left out, above all Pr's and Tb's, can really lie inside a wide gap, and make the real one narrower still."], "values": {"conductivity_W_per_m_K": 0.7, "conductivity_by_axis_W_per_m_K": {"a": 0.84, "b": 0.83, "c": 0.47}, "principal_conductivities_W_per_m_K": [0.42, 0.83, 0.84], "isotopically_pure_conductivity_W_per_m_K": 0.71, "conductivity_in_100_nm_grains_W_per_m_K": 0.59, "conductivity_by_axis_within_one_100_nm_grain_W_per_m_K": {"a": 0.69, "b": 0.72, "c": 0.38}, "frequency_below_which_heat_is_carried_in_100_nm_grains_cm-1": {"50%": 31, "90%": 135}, "percent_of_heat_by_the_lowest_three_branches_in_100_nm_grains": 71, "lattice_thermal_diffusivity_mm2_per_s": 0.51, "isochoric_heat_capacity_MJ_per_m3_K": 1.36, "heat_carriers": {"median_free_path_nm": 14, "median_speed_km_per_s": 1.6, "median_lifetime_ps": 7.4, "percent_of_heat_capacity_that_carries_half_the_heat": 0.82}, "frequency_below_which_heat_is_carried_cm-1": {"50%": 27, "90%": 127}, "percent_of_heat_by_frequency_cm-1": {"0 to 20": 34, "20 to 40": 39, "40 to 60": 8, "60 to 80": 3, "80 to 100": 3, "100 to 120": 2, "120 to 140": 4, "140 to 160": 2, "160 to 180": 2, "over 180": 3}, "percent_of_heat_by_branch": {"1": 26, "2": 26, "3": 24, "4": 2, "5": 1, "6": 1, "7 to 42": 19}, "modes_that_carry_the_most_heat": [{"branch": 3, "at": "q = (1/9, 0, 0)", "equivalent_wavevectors": 2, "frequency_cm-1": 19, "speed_km_per_s": 3.5, "lifetime_ps": 28, "percent_of_heat": 4.0}, {"branch": 3, "at": "q = (0, 1/9, 0)", "equivalent_wavevectors": 2, "frequency_cm-1": 19, "speed_km_per_s": 3.3, "lifetime_ps": 20, "percent_of_heat": 2.4}, {"branch": 3, "at": "q = (1/9, 1/9, 0)", "equivalent_wavevectors": 4, "frequency_cm-1": 25, "speed_km_per_s": 3.0, "lifetime_ps": 11, "percent_of_heat": 2.1}, {"branch": 1, "at": "q = (1/9, 1/9, 0)", "equivalent_wavevectors": 4, "frequency_cm-1": 13, "speed_km_per_s": 1.8, "lifetime_ps": 28, "percent_of_heat": 1.8}, {"branch": 3, "at": "q = (0, 1/9, 1/7)", "equivalent_wavevectors": 4, "frequency_cm-1": 22, "speed_km_per_s": 2.7, "lifetime_ps": 12, "percent_of_heat": 1.6}, {"branch": 3, "at": "q = (0, 0, 1/7)", "equivalent_wavevectors": 2, "frequency_cm-1": 16, "speed_km_per_s": 2.7, "lifetime_ps": 20, "percent_of_heat": 1.6}, {"branch": 2, "at": "q = (1/9, 0, 0)", "equivalent_wavevectors": 2, "frequency_cm-1": 11, "speed_km_per_s": 2.1, "lifetime_ps": 29, "percent_of_heat": 1.6}, {"branch": 2, "at": "q = (0, 1/9, 0)", "equivalent_wavevectors": 2, "frequency_cm-1": 9, "speed_km_per_s": 1.8, "lifetime_ps": 45, "percent_of_heat": 1.6}], "heat_capacity_weighted_anharmonic_linewidth_percent_of_frequency": 2.9, "cubic_forces_at_classical_thermal_displacements_percent_of_harmonic": 19, "four_phonon_percent_of_heat_carrying_phonons_scattering": 10, "tunnelling_percent_of_conductivity": 18}, "structure": {"cell": {"a": 6.778, "b": 6.969, "c": 8.874, "beta": 107.9}, "sites": [["K", "2a", 0.2337, 0, 0.4348], ["Pr", "2a", 0.2706, 0.009, 0.9478], ["Si", "2a", 0.2851, 0.4796, 0.1865], ["Se", "2a", 0.0895, 0.478, 0.3492], ["Se", "2a", 0.093, 0.4382, 0.9287], ["Se", "2a", 0.4751, 0.7402, 0.7631], ["Se", "2a", 0.4856, 0.7476, 0.2229]], "relaxed_in": "r²SCAN+rVV10", "starting_structure": "a calculated one from the Materials Project"}, "ground_state": {"method": "r²SCAN+rVV10", "program": "our DFT code", "energy_above_hull_meV_per_atom": 0, "magnetic_order_without_4f_moments": "none"}, "notes_on_the_results": {"notes": ["The direction of the lowest principal value lies 2° from the normal to a and b.", "The conductivity would be 10% higher without four-phonon scattering, and unchanged in the relaxation-time approximation.", "Our own correction for the longest sound waves, which phono3py's mesh samples poorly, gives 12% of the conductivity.", "The grains' walls are taken to scatter every phonon. The conductivity in grains includes 0.13 W/(m K) of tunnelling, which was calculated again with the walls' scattering added to the modes' widths. The values by axis within one grain include tunnelling.", "Tunnelling isn't calculated again for the mean values without four-phonon scattering and with one isotope of each element, but is held at 0.13 W/(m K).", "By the fitted force constants, the lowest optical mode at Γ is 57 cm⁻¹, moving the atoms mostly along b, with 87% of its kinetic energy on Se (75% on Se1); and the lowest mode of the waves that double the cell, at q = (0, 0, 1/2), is 22 cm⁻¹, moving the atoms mostly along b, with 63% of its kinetic energy on Se (19% on Se2 and 15% on Se1) and 30% on Pr. Under 40 cm⁻¹ the fit can be off by tens of cm⁻¹, and can hide a weak instability. A mode can be low because its atoms are heavy, so these shares needn't show which atom is held most loosely.", "A separate calculation of its harmonic spectrum, by frozen waves, found no imaginary mode at its own wavevectors."]}, "run_times": {"this_property": ["Drawing of randomly displaced supercells: 2 s on 4 vCPUs (AMD EPYC).", "Our DFT code, r²SCAN+rVV10 single point, 146 runs: from 10 s (42 atoms, 6 k-points) to 48 s (70 atoms, 12 k-points) on 16 vCPUs (AMD EPYC), summing to 52 min.", "Our DFT code, r²SCAN DFPT permittivity and Born charges with their ground state (14 atoms, 40 k-points, 192-point k-mesh for the field's response in a reduced basis): 6.3 min on 16 vCPUs (AMD EPYC).", "phono3py and FourPhonon, phonon Boltzmann transport with three-phonon scattering and randomly sampled four-phonon processes, after a fit of force constants to given forces (14 atoms, 567 three-phonon q-points): 7.3 min on 16 vCPUs (Intel Xeon).", "Together these used 18 vCPU-hours."]}}